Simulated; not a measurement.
{"formula": "CsCdInTe3", "space_group": "C2/c", "property": "the gap and the moments in a hybrid functional", "method": {"name": "a hybrid functional, starting from the crystal as relaxed in r²SCAN+rVV10", "program": "dft", "settings": {"hybrid": "PBE0"}, "run_in": "PBE0", "as_run": ["The DFT code calculated the crystal as relaxed in r²SCAN+rVV10, with no atom moved, in PBE0, which has 25% exact exchange at every range, with the rest of exchange and correlation from PBE."], "in_general": "Bands and any moments are made self-consistent in the hybrid from the ground state's magnetic order, with atoms held and without spin–orbit coupling. The less a crystal screens, the more exact exchange it needs. In our tests against 125 nonmagnetic solids' measured gaps, HSE06 was mostly nearer where PBE0 gave under 5 eV, which averaged 0.5 too wide. PBE0 was nearer above. Beyond 6.5 eV both fell short. The DFT code gives the levels and the moments, and our own scripts find the band edges among them.", "caveats": ["Spin–orbit coupling, which is left out, may narrow this gap. In our tests on 257 tellurides, pooled over methods from PBE and r²SCAN to hybrids and G₀W₀, it took 0.2 eV off the gap in the median, and up to 0.6."]}, "notes": ["The DFT code calculated the crystal as relaxed in r²SCAN+rVV10, with no atom moved, in PBE0, which has 25% exact exchange at every range, with the rest of exchange and correlation from PBE."], "values": {"band_gap_by_PBE0_in_eV": 2.75}, "structure": {"cell": {"a": 12.591, "b": 12.591, "c": 24.51, "beta": 97.37}, "sites": [["Cs", "8f", 0.0814, 0.312, 0.0769], ["Cs", "8f", 0.1679, 0.0628, 0.4232], ["Cd", "4e", 0, 0.4394, 0.25], ["Cd", "4e", 0, 0.9353, 0.25], ["Cd", "8f", 0.2479, 0.3126, 0.75], ["In", "8f", 0.0321, 0.3127, 0.8785], ["In", "8f", 0.2181, 0.0626, 0.6218], ["Te", "8f", 0.0753, 0.1877, 0.5509], ["Te", "8f", 0.097, 0.0727, 0.1792], ["Te", "8f", 0.1179, 0.4482, 0.6791], ["Te", "8f", 0.1324, 0.3021, 0.3208], ["Te", "8f", 0.1532, 0.1771, 0.8209], ["Te", "8f", 0.1746, 0.4376, 0.9492]], "relaxed_in": "r²SCAN+rVV10", "starting_structure": "a measured one from the Crystallography Open Database"}, "notes_on_the_results": {"notes": ["Band gap (PBE0): 2.75 eV, direct, at Γ. Spin–orbit coupling, which is left out, may narrow this gap. In our tests on 257 tellurides, pooled over methods from PBE and r²SCAN to hybrids and G₀W₀, it took 0.2 eV off the gap in the median, and up to 0.6. r²SCAN+rVV10's own gap is 1.73 eV, and direct."]}, "run_times": {"this_calculation": ["PBE0 single point (48 atoms, 4 k-points): 74 s on 32 vCPUs (Intel Xeon)."]}}